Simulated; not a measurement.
{"formula": "Ti5NbSb2", "space_group": "P-4m2", "property": "surface energy and work function", "of": {"face": "(1 1 0)", "terminations": ["2 Sb, with 2 Ti at 0.92 Å beneath it as cut", "2 Ti, with TiNb at 0.94 Å beneath it as cut"]}, "method": {"name": "r²SCAN on a slab", "program": "dft", "known_error": "In our r²SCAN tests on four faces of Fe and Ni, work functions were 0.25 to 1.0 eV too low, and Fe's mean surface energy matched measurement; other magnets' are untested."}, "notes": ["The slab was started in the crystal's magnetic order, and no other was tried at the face.", "The surface stress is rough: in our test on one face of a metal, it went from 0.8 to 1.9 N/m with the mesh and the thickness.", "The moments are sizes, for each element's outermost atoms, however deep those lie. Each is within a sphere whose radius is about 0.4 of its atom's shortest bond, so a change in that bond at the face changes the value by that alone.", "The cut breaks 25.8 Ti–Sb (2.91 to 2.94 Å), 15.5 Ti–Ti (2.60 to 3.22 Å), 10.3 Ti–Nb (3.18 Å) and 5.2 Nb–Sb (2.94 Å) bonds per nm², for the two new faces together.", "The slab's two sides differ, so its energy and stress are their means, and any pair of numbers is in the order of the terminations.", "The slab is bare and stoichiometric. A learned potential (PET-OMat) chose its cut and starting positions, from which r²SCAN relaxed it, with its middle held. A reconstruction may have been missed, and no other thickness was tried.", "The values leave out spin–orbit coupling.", "The remaining notes are on the crystal's structure and ground state.", "r²SCAN can give a metal moments that are too large, or that the real one lacks, and can choose the wrong order."], "caution": "Some of these results are doubtful; see the notes after them.", "values": {"mean_surface_energy_J_per_m2": 1.66, "work_function_eV": [4.52, 3.42], "mean_tensile_surface_stress_averaged_over_directions_N_per_m": 2.2, "outer_atoms_move_out_from_slab_middle_A": [{"Sb": -0.12}, {"Ti": -0.08}], "moment_within_spheres_of_topmost_atoms_μB": [{"Ti": 0.72}, {"Ti": 1.2}], "their_moment_within_spheres_in_the_crystal_μB": [{"Ti": 0.65}, {"Ti": 0.65}]}, "structure": {"cell": {"a": 5.242, "c": 5.225}, "sites": [["Ti", "1a", 0, 0, 0], ["Ti", "4k", 0.2476, 0.5, 0.2591], ["Nb", "1d", 0, 0, 0.5], ["Sb", "2g", 0, 0.5, 0.7568]], "relaxed_in": "r²SCAN", "starting_structure": "a calculated one from the Open Quantum Materials Database", "slab": {"atoms": 24, "thickness_A": 11.1, "surface_cell": {"a": 5.22, "b": 7.41, "gamma": 90.0}}}, "ground_state": {"method": "r²SCAN", "program": "dft", "energy_above_hull_meV_per_atom": 0, "magnetic_order": "ferromagnetic"}, "notes_on_the_results": {"notes": ["Another cut of this face, which the learned potential puts about as low or lower, wasn't calculated to the end or failed a check."]}, "run_times": {"this_property": ["The learned potential PET-OMat, first guess at the structure, which DFT may not use (8 atoms): 10 s on 4 vCPUs (AMD EPYC).", "The learned potential PET-OMat, screening and relaxations of candidate slabs, 3 runs (at most 96 atoms): from 41 s (1 face) to 3.2 min (12 faces) on 16 vCPUs (AMD EPYC), summing to 4.7 min.", "r²SCAN relaxation in a fixed cell, 7 runs (spin-polarised, cell with vacuum): from 95 s (16 atoms, 49 k-points, 5 steps) to 12 min (48 atoms, 21 k-points, 5 steps) on 16 vCPUs, summing to 33 min.", "r²SCAN single point, 13 runs (spin-polarised): from 36 s (8 atoms, 1,573 k-points) to 9.1 min (32 atoms, 64 k-points, cell with vacuum) on 16 vCPUs, summing to 43 min.", "Together these used 22 vCPU-hours.", "These runs were for 7 cuts of its faces together."]}}